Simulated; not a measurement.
{"formula": "Y3CSb", "space_group": "P4/mbm", "property": "Mössbauer parameters", "of": {"nucleus": "121Sb"}, "method": {"name": "r²SCAN", "program": "dft", "known_error": "In our tests its isomer shifts missed 16 measured ones by 0.5 mm/s on average, and its quadrupole couplings missed 83 measured ones of various elements, three of them Sb's, by 10% in the median."}, "notes": ["The parameters are for atoms at rest. Velocities are for the γ ray of 37.13 keV. The coupling is eQVzz, for the ground level's tabulated quadrupole moment Q of −543 mb (Stone, IAEA, INDC(NDS)-0833, 2021).", "The isomer shift is against InSb, from the density at the nucleus by a straight line that is fitted to the measured shifts of 16 sites. In our tests that line put InSb itself at +0.47 mm/s, and not at zero. How well it ranks similar crystals hasn't been tested.", "Spin–orbit coupling is left out, which can move the gradients at and beside Sb. In our tests it moved some heavy elements' by next to nothing, and Bi's in Bi₂Se₃ by over half."], "caution": "The crystal's structure or ground state is in some doubt; see the notes after the results.", "values": {"sites": {"Sb": {"isomer_shift_mm_per_s": 1.81, "quadrupole_coupling_mm_per_s": -3.81, "Vzz_1e21_V_per_m2": 8.69, "asymmetry": 0.17, "Vzz_axis": "at right angles to c"}}}, "structure": {"cell": {"a": 6.855, "c": 4.926}, "sites": [["Y", "2a", 0, 0, 0], ["Y", "4h", 0.213, 0.713, 0.5], ["C", "2b", 0, 0, 0.5], ["Sb", "2d", 0, 0.5, 0]], "relaxed_in": "r²SCAN", "starting_structure": "a calculated one from the Alexandria database"}, "ground_state": {"method": "r²SCAN", "program": "dft", "energy_above_hull_meV_per_atom": 46, "magnetic_order": "none"}, "notes_on_the_results": {"notes": ["By Löwdin's projections, Sb's valence shell holds 1.51 s and 3.84 p electrons, of which the p orbital along the axis of Vzz holds 1.25 electrons, and the two across it 1.29 each on average. These counts move charge from anions to cations, so they compare only between sites with like neighbours, and to about 0.03 electron. In our tests an imbalance of under 0.2 electron followed the gradient poorly. In a few test crystals an s electron was worth about −19 mm/s of shift, and a p electron +1.", "The remaining notes are on the crystal's structure and ground state.", "The crystal lies 46 meV per atom above another structure of this formula, one from OQMD in space group Cmcm."]}, "run_times": {"this_property": ["r²SCAN single point with electric field gradients (10 atoms, 1,764 k-points): 15 s on 16 vCPUs (AMD EPYC).", "r²SCAN single point with electric field gradients (10 atoms, 784 k-points): 24 s on 4 vCPUs (AMD EPYC).", "r²SCAN single point (10 atoms, 350 k-points): 20 s on 4 vCPUs (AMD EPYC).", "Together these used 6.9 vCPU-minutes."]}}